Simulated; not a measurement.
{"formula": "Zr5SnSi2", "space_group": "I4/mcm", "property": "orbital make-up of the electronic states", "method": {"name": "r²SCAN, with Löwdin's projections of the states", "program": "our DFT code", "known_error": "In our tests on 61 crystals, our DFT code and VASP agreed within 0.05 eV on a centre and 1 point on a share nine times in ten, but another choice of orbitals often changes a share by 10 to 60% of itself, and typically moves a centre by 0.1 eV, or by 0.3 for an early metal's d and 0.7 for a metal's p."}, "notes": ["Our DFT code projects the states on free atoms' orbitals, made orthogonal by Löwdin's method, and our own script averages over energy, so counts and shares are approximate.", "A shell's centre is the mean energy of the middle 80% of its filled states, over all its element's atoms, and its marks are the means around their 10% and 90% points. Its count includes its share of the bonds, so a formally empty shell has one too.", "Energies are from the Fermi level, and states are counted down to −17 eV. A shell may have gaps between its marks, so its centre is a mean and needn't be a level. Weight in a distant band can pull a mark far out, and the centre too.", "Densities of states are of both spins, and are converged to about 5%, except beside narrow peaks and in dips. Those at the Fermi level are averaged over about 0.1 eV, so beside a steep edge they take in its tail.", "The rest of the states lies in shells that aren't named, such as most elements' outer s, or in no orbital, as between the atoms. Most metals' empty p shells aren't projected on, so their neighbours' counts and shares take in part of that weight.", "These states are calculated without spin–orbit coupling, which would split Sn 5p."], "structure": {"cell": {"a": 7.118, "c": 12.848}, "sites": [["Zr", "4c", 0, 0, 0], ["Zr", "16l", 0.1654, 0.6654, 0.1409], ["Sn", "4a", 0, 0, 0.25], ["Si", "8h", 0.3718, 0.8718, 0]], "relaxed_in": "r²SCAN", "starting_structure": "a calculated one from the Alexandria database"}, "values": {"filled_shells": {"Zr 4d": {"electrons_per_atom": 3.1, "centre_eV": -1.54, "lower_mark_eV": -5.0, "upper_mark_eV": -0.2}, "Sn 5s": {"electrons_per_atom": 1.3, "centre_eV": -7.84, "lower_mark_eV": -8.1, "upper_mark_eV": -6.0}, "Sn 5p": {"electrons_per_atom": 3.1, "centre_eV": -2.44, "lower_mark_eV": -4.1, "upper_mark_eV": -1.4}, "Si 3p": {"electrons_per_atom": 2.9, "centre_eV": -2.86, "lower_mark_eV": -5.1, "upper_mark_eV": -1.3}}, "states_at_the_fermi_level_per_eV_per_atom": 0.8, "mean_states_per_eV_per_atom_in_ranges_from_the_fermi_level": {"−1.5 to 0 eV": 0.84, "−0.3 to 0 eV": 1.03, "0 to 0.3 eV": 0.81, "0 to 1.5 eV": 0.47}, "shares_at_the_fermi_level_percent": {"Zr 4d": 85, "Si 3p": 4, "Sn 5p": 2, "the rest": 8}, "states_at_the_fermi_level_per_eV_per_atom_of_its_element": {"Zr 4d": 1.09, "Sn 5s": 0.013, "Sn 5p": 0.14, "Si 3p": 0.14}}, "ground_state": {"method": "r²SCAN", "program": "our DFT code", "energy_above_hull_meV_per_atom": 13, "magnetic_order": "none"}, "notes_on_the_results": {"notes": ["Within 1.5 eV of the Fermi level the density of states, per eV and atom and averaged over about 0.1 eV, is highest (1.70) at −0.40 eV. It stays above half of that from −0.58 to −0.12 eV. Within 1.5 eV of the Fermi level it is lowest (0.20) at +0.90 eV."]}, "run_times": {"this_property": ["Our DFT code, r²SCAN single point with density of states (16 atoms, 6×6×6 k-mesh, 11×11×11 k-mesh for the density of states): 30 s on 16 vCPUs (AMD EPYC)."]}}